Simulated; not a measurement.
{"formula": "Pb2GdAl3O8", "space_group": "Pn-3m", "property": "electronic permittivity and Born charges", "method": {"name": "HSE06 perturbation theory, with the ions held, on the structure from r²SCAN, in its magnetic order", "program": "dft", "known_error": "In our tests of HSE06 on 15 magnetic insulators, beside four in which it gave no value or didn't finish, the electronic permittivity was typically 6% from the measured one, and no crystal's mean error was much over 10%, except in two compounds of Eu, whose values were 20 and 51% too high."}, "notes": ["The indices and the reflectance, at normal incidence, hold well below the gap and above the vibrations, and the polarisability is by Clausius and Mossotti's relation.", "Tensors have x along a and y in the plane of a and b, and a Born tensor is that of the atom at its site's listed position, with a row for each direction of the field. An element's sites are numbered in the structure's order.", "The structure's stability wasn't tested in HSE06.", "The values leave out spin–orbit coupling.", "The remaining notes are on the crystal's structure and ground state.", "The gap in r²SCAN is typically 20 to 30% too narrow, by our tests.", "With spin–orbit coupling a gap in r²SCAN is usually too narrow, so it needn't be nearer the real one than the gap without.", "r²SCAN can choose the wrong magnetic order, or give one to a crystal that really has none."], "caution": "The crystal's structure or ground state is in some doubt; see the notes after the results.", "values": {"electronic_permittivity": 3.5, "refractive_index": 1.87, "principal_refractive_indices": [1.87, 1.87, 1.87], "birefringence": 0.0, "reflectance_below_the_gap": 0.092, "electronic_polarisability_Å3_per_formula_unit": 23.1, "electronic_permittivity_tensor": [[3.5, 0, 0], [0, 3.5, 0], [0, 0, 3.5]], "born_charges_e": [{"site": "Pb", "mean": 2.72, "tensor": [[2.72, 0.47, 0.47], [0.47, 2.72, 0.47], [0.47, 0.47, 2.72]]}, {"site": "Gd", "mean": 3.99, "tensor": [[3.99, 0.42, 0.42], [0.42, 3.99, 0.42], [0.42, 0.42, 3.99]]}, {"site": "Al", "mean": 2.6, "tensor": [[1.95, 0, 0], [0, 2.92, 0.23], [0, 0.23, 2.92]]}, {"site": "O1", "mean": -2.54, "tensor": [[-2.54, -0.21, -0.21], [-0.21, -2.54, -0.21], [-0.21, -0.21, -2.54]]}, {"site": "O2", "mean": -2.02, "tensor": [[-2.02, 0.26, 0.09], [0.26, -2.02, 0.09], [0.16, 0.16, -2.03]]}]}, "structure": {"origin_choice": 2, "cell": {"a": 9.484}, "sites": [["Pb", "8e", 0.3836, 0.3836, 0.3836], ["Gd", "4b", 0, 0, 0], ["Al", "12f", 0.5, 0.25, 0.75], ["O", "8e", 0.1393, 0.1393, 0.1393], ["O", "24k", 0.0923, 0.0923, 0.7641]], "relaxed_in": "r²SCAN", "starting_structure": "a measured one from the Crystallography Open Database"}, "ground_state": {"method": "r²SCAN", "program": "dft", "energy_above_hull_meV_per_atom": 22, "magnetic_order": "ferromagnetic", "kind_of_order_is_decided_in_this_method": false}, "notes_on_the_results": {"notes": ["The remaining notes are on the crystal's structure and ground state.", "The magnetic order is undecided, since the lowest states are too close to rank with confidence.", "The ground state's band edges weren't searched for again with spin–orbit coupling, so its gap with that may be too wide."]}, "run_times": {"this_property": ["HSE06 single point (56 atoms, 4 k-points, spin-polarised): 49 s on 16 vCPUs (AMD EPYC).", "HSE06 DFPT permittivity and Born charges with their ground state (56 atoms, 4 k-points, further k-points of its own for the field's response, spin-polarised): 8.0 min on 32 vCPUs (AMD EPYC).", "Together these used 4.5 vCPU-hours."]}}